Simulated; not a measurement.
{"formula": "Na3PaU2Te6", "space_group": "C2/m", "property": "magnetic ground state among collinear orders", "method": {"name": "r²SCAN+rVV10", "program": "dft", "known_error": "On compounds of Ce, Yb and the actinides in our tests, it told rightly whether a magnet has a net moment or is an antiferromagnet in 29 of 41, and gave moments to 30 of 43 that have no magnetic order. Its competing phases and elements may have used any of our builds. Put on one zero, their energies agreed within 0.13 meV per atom in nine of ten, but about one magnetic run in fifty ended in another state."}, "notes": ["The moments are spins alone, and a site's is that within a sphere whose radius is about 0.4 of its atom's shortest bond.", "A label such as Te1 counts that element's sites, in the structure's order.", "The values with spin–orbit coupling rest on a further run, with no atom moved and the spins started along c. All the others leave it out. A small change in an actinide's spin doesn't show that the coupling matters little.", "Few compounds of Pa have been made, so a missing competing phase is likelier than usual.", "A partly filled 5f shell has several states in r²SCAN, and a calculation can end in one that is up to 0.1 eV per atom above the lowest, with another gap and another ranking of the magnetic orders. In our tests, r²SCAN's volumes for metals with moments on uranium, plutonium or americium ran from 6% too small to 15% too large.", "The moments on protactinium and uranium are the spins alone, without the orbital moment, which opposes the spin and is usually as large or larger. The real moments on protactinium and uranium, and their order, may be quite different, and in many such metals they vanish.", "DFT can miss strong correlation in the 5f bands of protactinium and uranium, so the real states at the Fermi level may be quite different.", "r²SCAN+rVV10 can give a metal moments that are too large, or that the real one lacks, and can choose the wrong order."], "caution": "Some of these results are doubtful; see the notes after them.", "values": {"magnetic_order": "antiferromagnetic", "kind_of_order_is_decided_in_this_method": false, "net_moment_μB_per_formula_unit": 0.0, "site_moments_μB": {"Pa": [1.39, -1.39], "U": [2.76, -2.76], "Te1": [0.04, -0.04], "Te2": [0.04, -0.04]}, "with_spin_orbit": {"sizes_of_spin_moments_μB": {"Pa": 1.26, "U": 2.62}}, "without_it_on_the_same_k_points": {"sizes_of_spin_moments_μB": {"Pa": 1.39, "U": 2.76}}, "list_of_orders": [{"order": "the ground state's order (spins opposed in none of the Pa–U pairs at 4.39 Å, none of the U–U pairs at 4.41 Å and all of the Pa–U pairs at 7.99 Å)", "energy_meV_per_magnetic_atom": -3.4}, {"order": "parallel spins", "energy_meV_per_magnetic_atom": 0}, {"order": "spins opposed in half of the Pa–U pairs at 4.39 Å, 1/3 of the U–U pairs at 4.41 Å and all of the Pa–U pairs at 7.99 Å", "energy_meV_per_magnetic_atom": 28}, {"order": "spins opposed in all of the Pa–U pairs at 4.39 Å, 2/3 of the U–U pairs at 4.41 Å and all of the Pa–U pairs at 7.99 Å", "energy_meV_per_magnetic_atom": 47}]}, "structure": {"cell": {"a": 7.604, "b": 13.269, "c": 8.001, "beta": 108.69}, "sites": [["Na", "2a", 0, 0, 0], ["Na", "4g", 0, 0.3319, 0], ["Pa", "2d", 0, 0.5, 0.5], ["U", "4h", 0, 0.1657, 0.5], ["Te", "4i", 0.2516, 0, 0.745], ["Te", "8j", 0.2461, 0.3347, 0.7438]], "relaxed_in": "r²SCAN+rVV10", "starting_structure": "a calculated one from the Alexandria database"}, "ground_state": {"method": "r²SCAN+rVV10", "program": "dft", "energy_above_hull_meV_per_atom": 8}, "notes_on_the_results": {"notes": ["By their coarse meshes of k-points, the list's energies can be several meV off.", "The magnetic order is undecided, since the lowest states are too close to rank with confidence. One of them has a net moment of 8.0 μB per formula unit, and the values are for another. Spins are parallel out to 7.65 Å, and opposed in all of the Pa–U pairs at 7.99 Å and in all of the U–U pairs at 8.00 Å. The spins form alternating (001) layers, 7.6 Å apart.", "This is the lowest state found from 14 collinear starts. The list's distances and energies, per Pa or U atom, are from rougher runs with fewer k-points, on the structure relaxed from parallel spins. With the full k-points, and relaxed only where that promised a gain, this state lies 2.3 meV per Pa or U atom below parallel spins. Relaxing this order promised next to no gain, so its structure is the one to which the parallel start relaxed. The list leaves out further states, from +40 up.", "Spin–orbit coupling takes the ground state's density of states at the Fermi level from 0.27 to 0.34 per eV per atom."]}}